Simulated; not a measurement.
{"formula": "Bi2CuPdO6", "space_group": "P2_1/c", "property": "effective masses", "method": {"name": "r²SCAN without spin–orbit coupling or phonons, as the bare bands' conductivity masses, averaged over each edge's carriers at 300 K", "program": "The DFT code and BoltzTraP2 26.3.1", "known_error": "We have no test on magnets or on bands as narrow as its holes', whose masses depend strongly on the functional, and whose real carriers often hop as small polarons."}, "notes": ["A carrier's mass is the harmonic mean over directions.", "The distance to the next band is the least at one k-point, among the states within 0.1 eV of the edge.", "The moments are held in their order, which a real crystal may have lost at 300 K. Another order, even of nearly the same energy, can halve or double a heavy mass.", "The remaining notes are on the crystal's structure and ground state.", "r²SCAN binds monovalent Cu in oxides too weakly against divalent Cu and the metal, by about 0.1 eV for each Cu atom in our test against measurement. So it makes Cu₂O unstable against CuO and Cu, though the real one is stable.", "r²SCAN can choose the wrong magnetic order, or give one to a crystal that really has none."], "caution": "Some of these results are doubtful; see the notes after them.", "values": {"electron_mass_mₑ": 1.5, "electron_masses_by_direction_mₑ": {"at 3° from a": 0.66, "along b": 2.2, "at 3° from the normal to the ab plane": 12}, "electron_density_of_states_mass_mₑ": 2.3, "effective_density_of_conduction_states_at_300_K_per_cm3": 9e+19, "distance_to_the_next_conduction_band_of_its_spin_eV": 0.0, "hole_mass_mₑ": 3.0, "hole_masses_by_direction_mₑ": {"along b": 1.6, "at 9° from the normal to the bc plane": 4.6, "at 9° from c": 7.8}, "hole_density_of_states_mass_mₑ": 6.9, "effective_density_of_valence_states_at_300_K_per_cm3": 4.5e+20, "distance_to_the_next_valence_band_of_its_spin_eV": 0.0}, "structure": {"cell": {"a": 5.393, "b": 5.467, "c": 10.169, "beta": 122.34}, "sites": [["Bi", "4e", 0.213, 0.0578, 0.7185], ["Cu", "2a", 0, 0, 0], ["Pd", "2d", 0.5, 0, 0.5], ["O", "4e", 0.1668, 0.1917, 0.4879], ["O", "4e", 0.2135, 0.7131, 0.4338], ["O", "4e", 0.3641, 0.0459, 0.2752]], "relaxed_in": "r²SCAN", "starting_structure": "a calculated one from the Alexandria database"}, "ground_state": {"method": "r²SCAN", "program": "dft", "energy_above_hull_meV_per_atom": 60, "magnetic_order": "antiferromagnetic"}, "notes_on_the_results": {"notes": ["Two bands of one spin meet at the valence top, to within 5 meV.", "The gap of these bands, 0.39 eV, is well under HSE06's, 1.79, but HSE06 can overstate the gaps of such compounds, so either may be the nearer.", "The magnetic cell is twice as large as the crystal's primitive cell. That folds the bands, so the next band can be the same one, brought from another wavevector.", "The remaining notes are on the crystal's structure and ground state.", "The ground state's band edges weren't searched for again with spin–orbit coupling, so its gap with that may be too wide.", "Without a U, the gap in r²SCAN of a compound with moments on an open d shell can be several times too narrow."]}, "run_times": {"this_property": ["r²SCAN single point with band energies, 10 runs (40 atoms, 100 k-points, spin-polarised): from 64 s (bands at 1 k-point) to 7.2 min (bands at 160 k-points) on 16 vCPUs (Intel Xeon), summing to 35 min.", "BoltzTraP2, band interpolation and Boltzmann transport (40 atoms, 18 bands, 545 irreducible k-points): 24 s on 4 vCPUs (AMD EPYC).", "Together these used 9.3 vCPU-hours."]}}